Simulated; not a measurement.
{"formula": "RbTl2SnBr5", "space_group": "Cmcm", "property": "relaxed structure and formation energy", "method": {"name": "r²SCAN+rVV10", "program": "our DFT code", "known_error": "On layered crystals in our tests, it missed measured formation enthalpies by 0.08 eV per atom and volumes by 1.9% on average. Its competing phases and elements may have used any of our builds. Put on one zero, their energies agreed within 0.13 meV per atom in nine of ten, but about one magnetic run in fifty ended in another state."}, "notes": ["The values with spin–orbit coupling rest on a further run, with no atom moved. All the others leave it out. In our tests on six compounds, our DFT code and VASP differed by 0.01 eV per atom on average in the coupling's effect on the formation energy.", "The hull is built from a list of measured and predicted phases of these elements, in the same method. Most of those were relaxed by a learned potential and then loosely by DFT, which in a few left the potential's cell as it was.", "Without spin–orbit coupling, which lowers free atoms of Tl, Pb, Bi and Po, the cohesive energy is too high.", "A label such as Br1 counts that element's sites, in the structure's order.", "The formation energy is relative to bcc Rb, hcp Tl, grey Sn and solid Br₂.", "Our list of phases has no other structure of this formula, so none was compared.", "Without spin–orbit coupling, the gap in r²SCAN+rVV10 of a halide of Tl or Pb is typically about 10% too narrow.", "With spin–orbit coupling a gap in r²SCAN+rVV10 is usually too narrow, so it needn't be nearer the real one than the gap without."], "values": {"formation_energy_eV_per_atom": -1.109, "energy_above_hull_meV_per_atom": 57, "cohesive_energy_eV_per_atom": 2.93, "band_gap_eV": 2.33, "gap_is_direct": false, "least_direct_gap_eV": 2.38, "density_g_per_cm3": 5.29, "volume_Å3_per_atom": 35.29, "magnetic_order": "none", "formation_energy_with_spin_orbit_eV_per_atom": -1.068, "band_gap_with_spin_orbit_eV": 2.13, "least_direct_gap_with_spin_orbit_eV": 2.2, "dimensions_of_bonding": 2, "is_polar": false, "nearest_neighbours_Å": {"Sn–Br": 2.78, "Tl–Br": 3.05, "Rb–Br": 3.34}, "neighbours": {"Rb": "7 Br (2 at 3.34, 1 at 3.45 and 4 at 3.59 Å)", "Tl": "5 Br (1 at 3.05, 2 at 3.36 and 2 at 3.52 Å) and 1 Tl at 3.65 Å [1 more Br at 3.77 Å]", "Sn": "6 Br (2 at 2.78, 2 at 2.82 and 2 at 3.26 Å)", "Br1": "2 Sn at 2.82 Å (171° apart) and 1 Rb at 3.45 Å", "Br2": "1 Sn at 2.78 Å, 1 Rb at 3.34 Å and 2 Tl at 3.36 Å", "Br3": "3 Tl (1 at 3.05 and 2 at 3.52 Å), 1 Sn at 3.26 Å and 2 Rb at 3.59 Å"}, "lowest_mixture_of_other_formulas": [{"formula": "Rb3Sn2Br7", "space_group": "P2_1/c", "share_of_atoms": 0.444, "formation_energy_eV_per_atom": -1.453, "structure_is_by_analogy": true}, {"formula": "Tl3SnBr5", "space_group": "P2_12_12_1", "share_of_atoms": 0.333, "formation_energy_eV_per_atom": -0.927, "structure_is_by_analogy": true}, {"formula": "TlBr", "space_group": "Pm-3m", "share_of_atoms": 0.222, "formation_energy_eV_per_atom": -0.954, "structure_is_from": "the Materials Project"}], "energy_above_that_mixture_meV_per_atom": 57}, "structure": {"cell": {"a": 5.629, "b": 15.513, "c": 14.547}, "sites": [["Rb", "4c", 0, 0.2371, 0.25], ["Tl", "8f", 0, 0.3823, 0.0043], ["Sn", "4c", 0, 0.9458, 0.25], ["Br", "4c", 0, 0.4597, 0.25], ["Br", "8f", 0, 0.067, 0.1092], ["Br", "8f", 0, 0.215, 0.6057]], "relaxed_in": "r²SCAN+rVV10", "before_relaxation": {"source": "a calculated one from the Alexandria database", "space_group": "Cmc2_1", "cell": {"a": 5.3, "b": 17.819, "c": 15.644}, "sites": [["Rb", "4a", 0, 0.2373, 0], ["Tl", "4a", 0, 0.3376, 0.2574], ["Tl", "4a", 0, 0.3882, 0.7492], ["Sn", "4a", 0, 0.0328, 0.497], ["Br", "4a", 0, 0.0767, 0.866], ["Br", "4a", 0, 0.0776, 0.1242], ["Br", "4a", 0, 0.1854, 0.3726], ["Br", "4a", 0, 0.2364, 0.6559], ["Br", "4a", 0, 0.4253, 0.0604]]}}, "notes_on_the_results": {"notes": ["DFT reaches this structure both by itself and after a learned potential has taken the relaxation's first steps. No distortion of lower symmetry was looked for, except any that an order of spins or orbitals brings, so the crystal may be unstable against one.", "The crystal's relaxation began in space group Cmc2_1 with 18 atoms in the primitive cell, and ended within 0.03 Å of the higher symmetry of space group Cmcm.", "Through its 5 Br, Tl shares edges with 4 Tl, and corners with 5 Sn. Through its 6 Br, Sn shares corners with 10 Tl and 2 Sn (Sn–Br–Sn 171°). That count leaves out Rb.", "The strongest bonds, judged by their lengths, form layers, and the shortest contact between those is Tl–Br at 3.52 Å.", "No moments survive from a start with parallel spins.", "The band gap is indirect, from a point near k = (0.5, 0, 0) to Γ. The least direct gap lies at the zone-boundary point k = (0.5, 0.5, 0). Here k is in the reciprocal axes of the conventional cell."]}, "run_times": {"relaxation_and_ground_state": ["The learned potential PET-MAD, first guess at the structure, which DFT may not use (18 atoms): 18 s on 4 vCPUs (Intel Xeon).", "Our DFT code, r²SCAN+rVV10 single point, 3 runs (18 atoms): from 18 s (12 k-points) to 47 s (12 k-points, spin-polarised) on 4 vCPUs (Intel Xeon), summing to 1.9 min.", "Our DFT code, r²SCAN+rVV10 relaxation, 4 runs (18 atoms): from 7 s (12 k-points, 2 steps) to 39 s (80 k-points, 6 steps) on 16 vCPUs, summing to 93 s.", "Our DFT code, r²SCAN+rVV10 single point with band energies, 3 runs (18 atoms, 16 k-points): from 10 s (bands at 32 k-points) to 25 s (bands at 30 k-points) on 16 vCPUs (Intel Xeon), summing to 51 s.", "Our DFT code, r²SCAN+rVV10+SOC single point with band energies, 2 runs (18 atoms, 12 k-points): 32 s (bands at 9 k-points) and 79 s (with a search for the band edges over many further k-points) on 16 vCPUs (Intel Xeon).", "Together these used 77 vCPU-minutes."]}}